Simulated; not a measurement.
{"formula": "CaAg3Te3", "space_group": "R-3", "property": "plasma frequency and Fermi velocity", "method": {"name": "r²SCAN+rVV10", "program": "The DFT code and BoltzTraP2 26.3.1", "known_error": "In our tests on 28 metals, its plasma frequencies missed the measured ones by 13% in the median and were mostly too high, most of all in the magnets Fe and FeSn, at 1.7 and 2.6 times the measured."}, "notes": ["BoltzTraP2 interpolated the bands from 294 irreducible k-points. The sums over the Fermi surface are at 300 K, without spin–orbit coupling. The plasma frequency is Drude's, unscreened. All electrons are taken to have one mean free path λ, which isn't calculated. Correlations that make electrons heavier are left out."], "values": {"plasma_frequency_eV": 2.52, "rms_fermi_velocity_1e5_m_per_s": 3.76, "resistivity_times_mean_free_path_1e-16_ohm_m2": 31.8, "lowest_plasma_frequency_eV": 2.45, "highest_plasma_frequency_eV": 2.67, "resistivity_times_mean_free_path_along_best_axis_1e-16_ohm_m2": 28.9, "resistivity_times_mean_free_path_along_worst_axis_1e-16_ohm_m2": 33.6}, "structure": {"cell": {"a": 7.736, "c": 22.197}, "sites": [["Ag", "18f", -0.0004, 0.3541, 0.129], ["Ca", "6c", 0, 0, 0.3336], ["Te", "18f", 0.0003, 0.3172, 0.9234]], "relaxed_in": "r²SCAN+rVV10", "starting_structure": "a calculated one from the Alexandria database"}, "ground_state": {"method": "r²SCAN+rVV10", "program": "dft", "energy_above_hull_meV_per_atom": 71, "magnetic_order": "none"}, "notes_on_the_results": {"notes": ["The plasma frequency is 2.45 eV in the ab plane and 2.67 along c, with a root mean square of 2.52. On their own k-mesh, these sums have 0.47 states per eV and atom at the Fermi level.", "The resistivity times λ is 33.6 × 10⁻¹⁶ Ω m² in the ab plane and 28.9 along c, with a harmonic mean of 31.8."]}, "run_times": {"this_property": ["r²SCAN+rVV10 single point with band energies, 5 runs (14 atoms, 5×5×5 k-mesh): from 9 s (bands at 40 k-points) to 84 s (bands at 320 k-points) on 16 vCPUs, summing to 4.7 min.", "BoltzTraP2, band interpolation and Boltzmann transport, 3 runs (14 atoms, 5 bands): from 3 s (112 irreducible k-points) to 5 s (294 irreducible k-points) on 4 vCPUs (AMD EPYC), summing to 12 s.", "Together these used 76 vCPU-minutes."]}}